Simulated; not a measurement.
{"formula": "C16H16CoN2O4", "space_group": "P-1", "property": "refractive index and optical absorption", "method": {"name": "r²SCAN+rVV10 by independent particles, moved to HSE06's gap, without excitons, local fields, phonons or spin–orbit coupling", "program": "dft", "known_error": "We have no test on magnets, and in our tests on 54 other crystals with direct gaps over 1.2 eV, it missed the refractive index measured below the gap by 3% on average."}, "notes": ["The onsets share the error of HSE06's gap. In our tests on 44 magnetic insulators of 3d metals, HSE06 missed the measured gap, mostly an edge of absorption, by 0.7 eV on average, and was usually too wide.", "The remaining notes are on the crystal's structure and ground state.", "Without a U, the gap in r²SCAN+rVV10 of a compound with moments on an open d shell can be several times too narrow.", "r²SCAN+rVV10 can choose the wrong magnetic order, or give one to a crystal that really has none."], "caution": "Some of these results are doubtful; see the notes after them.", "structure": {"cell": {"a": 7.815, "b": 9.339, "c": 10.459, "alpha": 110.61, "beta": 92.48, "gamma": 101.41}, "sites": [["N", "2i", 0.1417, 0.1723, 0.3247], ["N", "2i", 0.159, 0.7922, 0.9628], ["H", "2i", 0.0436, 0.9666, 0.6099], ["H", "2i", 0.0332, 0.3611, -0.0091], ["H", "2i", 0.0583, 0.7597, 0.3891], ["H", "2i", 0.0562, 0.5823, 0.2106], ["H", "2i", 0.2556, 0.2544, 0.7216], ["H", "2i", 0.325, 0.3293, 0.2765], ["H", "2i", 0.3293, 0.5531, 0.4919], ["H", "2i", 0.355, 0.7196, 0.6771], ["H", "2i", 0.3603, 0.9202, 0.8977], ["H", "2i", 0.3341, 0.0079, 0.6498], ["H", "2i", 0.354, 0.5832, 0.2027], ["H", "2i", 0.3673, 0.3883, 0.9738], ["H", "2i", 0.464, 0.123, 0.5702], ["H", "2i", 0.491, 0.5995, 0.3481], ["H", "2i", 0.5048, 0.2582, 0.9563], ["H", "2i", 0.4687, 0.5126, 0.818], ["Co", "2i", 0.1594, 0.9853, 0.1424], ["C", "2i", 0.037, 0.5276, 0.8073], ["C", "2i", 0.0299, 0.2687, 0.5416], ["C", "2i", 0.0369, 0.151, 0.4177], ["C", "2i", 0.0487, 0.6514, 0.931], ["C", "2i", 0.1378, 0.4188, 0.5744], ["C", "2i", 0.144, 0.547, 0.7077], ["C", "2i", 0.2294, 0.1603, 0.9388], ["C", "2i", 0.2433, 0.316, 0.3544], ["C", "2i", 0.2444, 0.4402, 0.4756], ["C", "2i", 0.2618, 0.6926, 0.7434], ["C", "2i", 0.2658, 0.8094, 0.8699], ["C", "2i", 0.3818, 0.2702, 0.9114], ["C", "2i", 0.3887, 0.2601, 0.763], ["C", "2i", 0.397, 0.9181, 0.2695], ["C", "2i", 0.4409, 0.1106, 0.6686], ["C", "2i", 0.4895, 0.5935, 0.242], ["O", "2i", 0.0968, 0.0986, 0.8493], ["O", "2i", 0.243, 0.1455, 0.0539], ["O", "2i", 0.245, 0.8354, 0.2596], ["O", "2i", 0.4193, 0.0271, 0.2216]], "relaxed_in": "r²SCAN+rVV10", "starting_structure": "a measured one from the Crystallography Open Database"}, "values": {"refractive_index_at_long_wavelengths": 1.77, "electronic_permittivity": 3.14, "refractive_index_at_589_nm": 1.84, "refractive_index_at_589_nm_by_polarisation": {"at 39° from a": 1.6, "at 52° from b": 1.82, "at 49° from c": 2.06}, "birefringence_at_long_wavelengths": 0.357, "birefringence_at_589_nm": 0.467, "abbe_number": 11, "onset_of_direct_absorption_at_1_per_μm_eV": 2.93, "onset_above_band_gap_eV": 0.02, "onset_of_direct_absorption_at_10_per_μm_eV": 3.09, "direct_absorption_at_589_nm_per_μm": 0, "efficiency_of_an_ideal_solar_cell_0.5_μm_thick_by_direct_absorption_percent": 4.7}, "ground_state": {"method": "r²SCAN+rVV10", "program": "dft", "energy_above_hull_meV_per_atom": 158, "magnetic_order": "antiferromagnetic"}, "notes_on_the_results": {"notes": ["Every transition is moved up by 1.67 eV, which makes the least direct gap 2.93 eV, as in HSE06. That is also its band gap, to within 0.02 eV.", "The transition across r²SCAN+rVV10's least direct gap is weak: its Kane energy 2|p|²/m is 0.07 eV, as a mean over polarisations. That is summed over the 2 transitions within about 0.03 eV of the lowest. The first transition at that point whose mean Kane energy is 1 eV or more lies 2.66 eV higher.", "Some polarisation reaches 1 per μm at 2.93 eV, but from 3.82 to 4.38 eV none does, and only at 4.92 eV do they all. The first polarisation lies at 53° from b and the last at 41° from a, 76° apart. In between, the strongest absorption falls back to 0.15 per μm, at 4.33 eV.", "Up to 10 eV, the mean ε₂, smoothed by 0.1 eV, has 5 peaks, of which the lowest in energy and the most prominent are 2.0 at 3.2 eV, 2.7 at 5.9 eV, 2.6 at 6.8 eV and 2.5 at 7.5 eV.", "Sunlight (AM1.5G) offers 2.4 mA/cm² above the band gap of 2.91 eV, of which a film 500 nm thick on a mirror, with no reflection at its front, absorbs 2.0. With only the radiative loss of a perfect absorber with that gap, a film's efficiency would be 4.7%. That is as uncertain as the absorption near the edge.", "The shift exceeds the gap that it corrects, so the strength of the absorption near the edge is uncertain. Where that absorption is strong, the index is uncertain too, even at long wavelengths. In a magnet one shift for all transitions is crude, and those within an ion's own shell, which colour many such crystals, are missing. Local fields would lower the index and the absorption most for light polarised perpendicular to its layers. In our tests on four layered semiconductors, that index less the one within the layers was 0.2 to 0.6 too high, so a large birefringence may be half the real one, and a small one many times too small or of the wrong sign.", "A weaker band lies below the main absorption, and the onset at 1 per μm may be either's.", "The remaining notes are on the crystal's structure and ground state.", "Its volume ends 5% smaller than in the measured structure from which it began. The calculation leaves out thermal and zero-point expansion."]}, "run_times": {"this_property": ["HSE06 single point with band energies (156 atoms, 4 k-points, bands at 1 k-point, spin-polarised): 2.0 min on 32 vCPUs (AMD EPYC).", "r²SCAN+rVV10 single point with independent-particle optics (156 atoms, 32 k-points, 16-point k-mesh for the optics, 634 bands, k·p interpolation between the k-points, spin-polarised): 8.1 min on 16 vCPUs (AMD EPYC).", "r²SCAN+rVV10 single point with independent-particle optics (156 atoms, 32 k-points, 1 k-point for the optics, 202 empty bands, spin-polarised): 10 min on 16 vCPUs (AMD EPYC).", "Together these used 6.0 vCPU-hours."]}}